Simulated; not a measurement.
{"formula": "V3OF11", "space_group": "P-1", "property": "magnetic ordering temperature, exchange couplings and magnons", "method": {"name": "r²SCAN+U+rVV10 (U = 1 eV on V) fit to collinear orders' energies, with a classical Monte Carlo", "program": "The DFT code and UppASD 6.0.2", "known_error": "On oxides and fluorides with a U it was mostly too low, and came within a quarter of the measured ordering temperature for 7 of 9 in our first test but only 1 of 11 in a second, where it gave 0.1 to 2 times the measured one, and it was far too high for a ferromagnetic iodide."}, "notes": ["These values belong to the calculated collinear order, which may well not be the real one, and another order would have others.", "The couplings are from the energies of collinear orders, with the relaxed crystal held. 13 runs were made, in cells of up to 60 atoms. The k-meshes have 16 to 32 points.", "The model leaves out anisotropy, which can hold a collinear order against a small gain.", "The Curie–Weiss temperature is much rougher than an ordering temperature, and can have the wrong sign where couplings compete.", "A coupling's neighbours are the number of such pairs that an atom of its first site has, on average.", "With the same couplings, quantum spins S would have mean-field and Curie–Weiss temperatures (S + 1)/S times as large as these classical ones.", "With a U the couplings and magnons may still be too strong. Classical spins order too low, which can hide that in the temperature.", "An element's sites are numbered as they come in the structure.", "The remaining notes are on the crystal's structure and ground state.", "In our tests on five chlorides and bromides, the gap in r²SCAN with a U was up to 1.5 eV too narrow. We have tested no fluoride, whose gap may be several eV too narrow.", "r²SCAN+U+rVV10 can choose the wrong magnetic order, or give one to a crystal that really has none.", "A U can give moments to a compound with one d electron that really has none, as it does the metal SrVO₃, and VO₂, whose ions really pair."], "caution": "Some of these results are doubtful; see the notes after them.", "values": {"curie_temperature_K": null, "mean_field_temperature_K": null, "curie_weiss_temperature_K": -16, "model_keeps_the_order": false, "magnon_bandwidth_meV": null, "mean_spins_with_what_they_induce_μB": {"V1": 1.0, "V2": 1.0, "V3": 1.0}, "chief_couplings": [{"pair": "V1–V2", "distance_Å": 3.63, "neighbours": 2, "spins": "opposed", "J_meV": -1.77}, {"pair": "V1–V2", "distance_Å": 3.66, "neighbours": 2, "spins": "opposed", "J_meV": -1.78}, {"pair": "V3–V3", "distance_Å": 4.96, "neighbours": 2, "spins": "parallel", "J_meV": -0.56}, {"pair": "V3–V3", "distance_Å": 5.01, "neighbours": 1, "spins": "opposed", "J_meV": -0.02}]}, "structure": {"cell": {"a": 4.956, "b": 5.35, "c": 13.87, "alpha": 81.57, "beta": 89.96, "gamma": 89.58}, "sites": [["V", "1a", 0, 0, 0], ["V", "1e", 0.5, 0.5, 0], ["V", "2i", 0.0221, 0.3603, 0.3356], ["V", "2i", 0.464, 0.1096, 0.6711], ["O", "2i", 0.2982, 0.8535, 0.7002], ["F", "2i", 0.1176, 0.3538, 0.2159], ["F", "2i", 0.1221, 0.6903, 0.5499], ["F", "2i", 0.122, 0.0193, 0.8824], ["F", "2i", 0.1809, 0.3332, 0.7008], ["F", "2i", 0.1897, 0.685, 0.0351], ["F", "2i", 0.2167, 0.0369, 0.3693], ["F", "2i", 0.3098, 0.1857, 0.0339], ["F", "2i", 0.3165, 0.5307, 0.3683], ["F", "2i", 0.3787, 0.5223, 0.8823], ["F", "2i", 0.3767, 0.1963, 0.5499], ["F", "2i", 0.3798, 0.8512, 0.22]], "relaxed_in": "r²SCAN+U+rVV10 (U = 1 eV on V)", "starting_structure": "a calculated one from the Materials Project"}, "ground_state": {"method": "r²SCAN+U+rVV10", "program": "dft", "energy_above_hull_meV_per_atom": 13, "magnetic_order": "ferrimagnetic", "kind_of_order_is_decided_in_this_method": false}, "notes_on_the_results": {"notes": ["They are fitted to E = −Σ J e·e over pairs of unit vectors, so a positive J favours parallel spins. There are 7 couplings, out to 5.2 Å, which take in those of longer bonds. Of the couplings, 3 are too small to tell from none, and taken as none. The fit misses the energies by 0.01 meV per spin, where those energies span 3.6 meV per spin.", "All of one atom's couplings add up to: V1 +7.09, V2 +7.09, V3 −1.09 meV. In such a sum each counts as positive where it favours this order. In the model, parallel spins lie 3.6 meV per spin above this order, with the structure held.", "Cooled in UppASD, the model ends in a spiral or canted state, 0.56 meV per spin below this order. That gain is 27.0% of the cooled state's energy. In that state the V3–V3 pairs at 4.96 Å that are parallel in this order have a mean cosine of −1.00.", "In a classical Monte Carlo (UppASD) the cooled state orders at 11 K, against 27 K in mean field. Since that state isn't the collinear order that was calculated, neither of its temperatures is given as a value. In one direction its order has next to no stiffness, since its layers or chains are hardly coupled or since couplings cancel, and a lone layer or chain of such spins never quite orders. So the Monte Carlo's figure is only an estimate: the temperature at which the order spreads across the finite sample that was simulated, or across one of its layers. Whether and where the real crystal orders would depend on its anisotropy and on quantum fluctuations, which are left out.", "The remaining notes are on the crystal's structure and ground state.", "Another structure of this formula, one from the Materials Project in space group Pc, lies 7 meV per atom below the crystal.", "The magnetic order is undecided, since the lowest states are too close to rank with confidence. Its opposed V moments are equal, as in an antiferromagnet, and it counts as ferrimagnetic only because no symmetry relates their sites."]}, "run_times": {"this_property": ["r²SCAN+U+rVV10 single point, 13 runs (spin-polarised): from 24 s (30 atoms, 32 k-points) to 76 s (60 atoms, 16 k-points) on 16 vCPUs (Intel Xeon), summing to 9.1 min.", "UppASD, classical Heisenberg Monte Carlo temperature scan with the model's ground state (4 spins and 7 couplings per cell, supercells of some thousands of spins): 34 s on 16 vCPUs (Intel Xeon).", "Together these used 2.6 vCPU-hours."]}}